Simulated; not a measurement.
{"formula": "Pt5AuZn2", "space_group": "Pbam", "property": "relaxed structure and formation energy", "method": {"name": "r²SCAN", "program": "our DFT code", "known_error": "On alloys and other crystals with few anions or none in our tests, it missed measured formation enthalpies by 0.05 eV per atom and volumes by 1.5% on average. Its competing phases and elements may have used any of our builds. Put on one zero, their energies agreed within 0.13 meV per atom in nine of ten, but about one magnetic run in fifty ended in another state."}, "notes": ["A learned potential took the relaxation's first steps, and DFT finished it. No distortion of lower symmetry was looked for, except any that an order of spins or orbitals brings, so the crystal may be unstable against one.", "The values with spin–orbit coupling rest on a further run, with no atom moved. All the others leave it out. In our tests on six compounds, our DFT code and VASP differed by 0.01 eV per atom on average in the coupling's effect on the formation energy.", "The hull is built from a list of measured and predicted phases of these elements, in the same method. Most of those were relaxed by a learned potential and then loosely by DFT, which in a few left the potential's cell as it was.", "In our tests the cohesive energies of 22 transition metals missed by 0.4 eV per atom on average, and a compound carries its elements' errors in proportion.", "The states at the Fermi level are averaged over about 0.1 eV.", "A label such as Pt1 counts that element's sites, in the structure's order.", "The formation energy is relative to fcc Pt, fcc Au and hcp Zn.", "Our list of phases has no other structure of this formula, so none was compared."], "structure": {"cell": {"a": 5.52, "b": 11.04, "c": 3.955}, "sites": [["Pt", "2a", 0, 0, 0], ["Pt", "4g", 0.0073, 0.2483, 0], ["Pt", "4h", 0.2461, 0.8721, 0.5], ["Au", "2c", 0, 0.5, 0], ["Zn", "4h", 0.247, 0.1264, 0.5]], "relaxed_in": "r²SCAN", "before_relaxation": {"source": "a calculated one from the Alexandria database", "space_group": "Pbam", "cell": {"a": 5.57, "b": 11.101, "c": 4.006}, "sites": [["Pt", "2a", 0, 0, 0], ["Pt", "4g", 0.0061, 0.2489, 0], ["Pt", "4h", 0.2448, 0.872, 0.5], ["Au", "2c", 0, 0.5, 0], ["Zn", "4h", 0.2475, 0.1266, 0.5]]}}, "values": {"formation_energy_eV_per_atom": -0.314, "energy_above_hull_meV_per_atom": 38, "cohesive_energy_eV_per_atom": 4.66, "band_gap_eV": 0.0, "states_at_fermi_level_per_eV_per_atom": 0.77, "unenhanced_sommerfeld_coefficient_mJ_per_K2_per_mol_of_atoms": 1.82, "density_g_per_cm3": 17.96, "volume_Å3_per_atom": 15.06, "magnetic_order": "none", "formation_energy_with_spin_orbit_eV_per_atom": -0.299, "band_gap_with_spin_orbit_eV": 0.0, "states_at_fermi_level_with_spin_orbit_per_eV_per_atom": 0.82, "dimensions_of_bonding": 3, "is_polar": false, "nearest_neighbours_Å": {"Pt–Zn": 2.71, "Pt–Pt": 2.74, "Pt–Au": 2.76}, "neighbours": {"Pt1": "6 Pt (2 at 2.74 and 4 at 2.78 Å), 2 Au at 2.76 Å and 4 Zn at 2.78 Å [cuboctahedron]", "Pt2": "4 Zn (2 at 2.73 and 2 at 2.81 Å), 7 Pt (1 at 2.74 and 6 at 2.76 Å) and 1 Au at 2.78 Å [cuboctahedron]", "Pt3": "4 Zn at 2.71 to 2.81 Å, 6 Pt (4 at 2.76 and 2 at 2.78 Å) and 2 Au at 2.80 Å [cuboctahedron]", "Au": "8 Pt (2 at 2.76, 2 at 2.78 and 4 at 2.80 Å) and 4 Zn at 2.79 Å [cuboctahedron]", "Zn": "10 Pt at 2.71 to 2.81 Å and 2 Au at 2.79 Å [cuboctahedron]"}, "shortest_distances_of_other_pairs_Å": {"Zn–Zn": 3.88, "Au–Au": 3.95}, "lowest_mixture_of_other_formulas": [{"formula": "Pt3Zn", "space_group": "Pm-3m", "share_of_atoms": 0.75, "formation_energy_eV_per_atom": -0.364, "structure_is_from": "the Materials Project"}, {"formula": "PtZn", "space_group": "P4/mmm", "share_of_atoms": 0.125, "formation_energy_eV_per_atom": -0.632, "structure_is_from": "the Materials Project"}, {"formula": "Au", "share_of_atoms": 0.125}], "energy_above_that_mixture_meV_per_atom": 38}, "notes_on_the_results": {"notes": ["No lower state came from starting with parallel or opposed spins."]}, "run_times": {"relaxation_and_ground_state": ["The learned potential PET-MAD, first guess at the structure, which DFT may not use (16 atoms): 18 s on 4 vCPUs (AMD EPYC).", "Our DFT code, r²SCAN single point, 2 runs (16 atoms): 35 s (140 k-points, light settings) and 43 s (32 k-points, spin-polarised) on 4 vCPUs (Intel Xeon).", "Our DFT code, r²SCAN single point, 11 runs (16 atoms): from 8 s (140 k-points, spin-polarised, light settings) to 43 s (378 k-points) on 16 vCPUs, summing to 3.7 min.", "Our DFT code, r²SCAN relaxation (16 atoms, 180 k-points, 5 steps): 25 s on 16 vCPUs (Intel Xeon).", "Our DFT code, r²SCAN single point with band energies (16 atoms, 180 k-points, bands at 179 k-points): 37 s on 16 vCPUs (Intel Xeon).", "Our DFT code, r²SCAN single point with density of states (16 atoms, 108 k-points, 864-point k-mesh for the density of states): 13 s on 16 vCPUs (AMD EPYC).", "Our DFT code, r²SCAN+SOC single point with density of states (16 atoms, 108 k-points, 864-point k-mesh for the density of states): 66 s on 16 vCPUs (Intel Xeon).", "Together these used 1.7 vCPU-hours."]}}